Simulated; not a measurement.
{"material": "amorphous Dy₀.₆Al₀.₄O₁.₅ on InP", "family": "amorphous insulators on silicon, germanium and other cubic channels", "design": {"channel": "InP", "host": "Dy", "guest": "Al", "share": 0.4, "nitrogen": 0}, "what": "one periodic stack of amorphous Dy₀.₆Al₀.₄O₁.₅ and InP(001), with two interfaces", "formula": "Al24Dy36In48O102P40", "method": "A stack is periodic, with two abrupt interfaces on InP(001), and has no native oxide, interlayer, hydrogen or fixed charge. Both of the channel's faces end in In. The insulator has just enough extra anions to take the electrons of the faces' cut bonds. The insulator was melted and quenched between the faces by the learned potential PET-MAD, with every mass set to 25 u, under restraints that keep the channel whole, its back bonds free of anions, the anions apart and the film unpolarised. Then r²SCAN relaxed it for up to about eight steps at one k-point, with the channel's inner planes held, and lined up the two sides by the potentials at their atoms. The insulator's edges are medians over 6 cells of the glass alone, which PET-MAD quenched and r²SCAN relaxed. They are from PBE0 with 1/ε∞ of exact exchange, in one snapshot of PET-MAD's zero-point and 300 K vibrations. The channel's edges are HSE06's at r²SCAN's lattice, with the valence edge raised as spin–orbit coupling raises r²SCAN's. The code is our DFT code, but for the channel's lattice and spin–orbit shift and the glass's ε∞, which are VASP's.", "check_against_measurements": {"summary": "This method failed its check, against internal photoemission from one group on 12 channels and photoemission from seven groups on silicon. Between channels, a change in the insulator's conduction edge over the channel's valence edge was 0.68 eV off (root mean square), where 0.5 was allowed and predicting no change gives 0.70. A change of insulator was 0.69 eV off for electrons, against 0.64, and 0.87 for holes, against 0.92. Without silica, both were about twice as far off as predicting no change. Against internal photoemission, the conduction edges of insulators other than silica lay 0.5 eV too low on silicon, on average, and 0.5 eV too high on germanium. Barriers for holes were 0.7 eV too high on average, and Al₂O₃'s and HfO₂'s on silicon 0.9 to 2.3 eV too high. Nine of the alloy channels weren't compared, SiGe among them. The channel's gap, which the barrier for electrons subtracts, is unchecked, as are the density, the permittivity and the bonds.", "properties": {}}, "known_limit": "Where our DFT code holds a lanthanide's 4f shell in the core, it uses pslibrary's PAW files with an added f projector. That projector was set by agreement with VASP, so a repeat in VASP isn't wholly independent.", "caveats": ["The potential feels no long-range field, and it sets where the ions near the interface end up, and so the interface's dipole. Melting eight pairs again in r²SCAN moved their mean barriers by up to 0.7 eV, and the standard errors leave that out.", "A stack has a gap if r²SCAN gives it over 0.3 eV at its one k-point. The others are averaged in, and the mean is unsound if they are the majority.", "The learned potential treated Dy as Y. DFT has Dy with its 4f shell in the core, so the edges leave out any 4f levels.", "By our own rule, a cell is partly crystallised if its cations' strongest Bragg peak is over half a perfect crystal's. Glassy ones have 0.15 to 0.4 of it, and some lie between.", "The hybrid's gaps of these glasses can miss those of real films by about 2 eV either way. Silica's is 9.9 eV against a measured 8.9 (Afanas'ev and Stesmans, 2000)."], "this_stack": {"electron_barrier_ev": 2.491, "hole_barrier_ev": 2.435, "r2scan_gap_at_one_k_point_ev": 1.699}, "mean_of_all_stacks": {"electron_barrier_ev": 2.722, "hole_barrier_ev": 2.208, "percent_with_a_gap": 100.0}, "partly_crystallised": false, "strongest_bragg_peak_of_the_cations": 0.144, "mean_atom_of_the_channel_faces": {"bonds_to_insulator_anions": 2.375, "bonds_to_insulator_cations": 0.312, "bonds_along_the_face": 0.0, "share_with_under_four_bonds": 0.062}, "largest_force_left_ev_angstrom": 0.2, "quench_ps": 13.8, "structure_from_learned_potential": {"lattice_angstrom": [[11.81, 0.0, 0.0], [0.0, 11.81, 0.0], [0.0, 0.0, 33.256]], "sites_fractional": [["In", 0.0077, 0.0517, 0.4555], ["In", 0.2612, 0.2581, 0.4382], ["In", 0.9943, 0.4827, 0.4469], ["In", 0.2478, 0.7655, 0.4329], ["In", 0.4854, 0.9789, 0.4579], ["In", 0.7578, 0.2559, 0.4388], ["In", 0.487, 0.5089, 0.4592], ["In", 0.7801, 0.7743, 0.4451], ["P", 0.1268, 0.3823, 0.3986], ["P", 0.3871, 0.1186, 0.4006], ["P", 0.1103, 0.8951, 0.4011], ["P", 0.3815, 0.6237, 0.401], ["P", 0.6185, 0.3893, 0.4041], ["P", 0.8806, 0.1253, 0.3984], ["P", 0.6265, 0.8792, 0.4037], ["P", 0.8875, 0.6286, 0.403], ["In", 0.0026, 0.2528, 0.3544], ["In", 0.2522, 0.0036, 0.356], ["In", 0.0057, 0.7558, 0.3554], ["In", 0.2555, 0.5059, 0.3549], ["In", 0.5032, 0.2537, 0.3569], ["In", 0.7482, 0.999, 0.3559], ["In", 0.5057, 0.7529, 0.3565], ["In", 0.7509, 0.5038, 0.3573], ["P", 0.125, 0.125, 0.3107], ["P", 0.375, 0.375, 0.3107], ["P", 0.125, 0.625, 0.3107], ["P", 0.375, 0.875, 0.3107], ["P", 0.625, 0.125, 0.3107], ["P", 0.875, 0.375, 0.3107], ["P", 0.625, 0.625, 0.3107], ["P", 0.875, 0.875, 0.3107], ["In", 0.0, 0.0, 0.2663], ["In", 0.25, 0.25, 0.2663], ["In", 0.0, 0.5, 0.2663], ["In", 0.25, 0.75, 0.2663], ["In", 0.5, 0.0, 0.2663], ["In", 0.75, 0.25, 0.2663], ["In", 0.5, 0.5, 0.2663], ["In", 0.75, 0.75, 0.2663], ["P", 0.125, 0.375, 0.2219], ["P", 0.375, 0.125, 0.2219], ["P", 0.125, 0.875, 0.2219], ["P", 0.375, 0.625, 0.2219], ["P", 0.625, 0.375, 0.2219], ["P", 0.875, 0.125, 0.2219], ["P", 0.625, 0.875, 0.2219], ["P", 0.875, 0.625, 0.2219], ["In", 0.0, 0.25, 0.1776], ["In", 0.25, 0.0, 0.1776], ["In", 0.0, 0.75, 0.1776], ["In", 0.25, 0.5, 0.1776], ["In", 0.5, 0.25, 0.1776], ["In", 0.75, 0.0, 0.1776], ["In", 0.5, 0.75, 0.1776], ["In", 0.75, 0.5, 0.1776], ["P", 0.125, 0.125, 0.1332], ["P", 0.375, 0.375, 0.1332], ["P", 0.125, 0.625, 0.1332], ["P", 0.375, 0.875, 0.1332], ["P", 0.625, 0.125, 0.1332], ["P", 0.875, 0.375, 0.1332], ["P", 0.625, 0.625, 0.1332], ["P", 0.875, 0.875, 0.1332], ["In", 0.0059, 0.9927, 0.0861], ["In", 0.2569, 0.2446, 0.087], ["In", 0.0006, 0.4983, 0.0913], ["In", 0.2411, 0.7626, 0.0883], ["In", 0.4982, 0.0024, 0.0848], ["In", 0.7493, 0.2477, 0.0906], ["In", 0.4952, 0.5053, 0.0916], ["In", 0.7483, 0.7568, 0.0881], ["P", 0.118, 0.366, 0.046], ["P", 0.3859, 0.139, 0.0361], ["P", 0.121, 0.8671, 0.0363], ["P", 0.3834, 0.6404, 0.0481], ["P", 0.6119, 0.3731, 0.0491], ["P", 0.8695, 0.1205, 0.0476], ["P", 0.6221, 0.869, 0.0394], ["P", 0.8848, 0.631, 0.0478], ["In", 0.9827, 0.2446, 0.0009], ["In", 0.2554, 0.0042, 0.9964], ["In", 0.0048, 0.7021, 0.9881], ["In", 0.2289, 0.5256, 0.0208], ["In", 0.5266, 0.2667, 0.9899], ["In", 0.7252, 0.0246, 0.0015], ["In", 0.4871, 0.7543, 0.9908], ["In", 0.7601, 0.4867, 0.018], ["O", 0.6429, 0.3929, 0.6167], ["O", 0.0845, 0.749, 0.9013], ["O", 0.0776, 0.12, 0.6871], ["O", 0.8733, 0.7931, 0.9624], ["O", 0.147, 0.8253, 0.5668], ["O", 0.4853, 0.6695, 0.4951], ["Dy", 0.2372, 0.5401, 0.8262], ["Dy", 0.7405, 0.0352, 0.5124], ["Dy", 0.1193, 0.6434, 0.5371], ["O", 0.419, 0.264, 0.7258], ["O", 0.2673, 0.7215, 0.6413], ["Al", 0.5474, 0.0869, 0.7843], ["O", 0.5614, 0.8117, 0.7002], ["O", 0.0768, 0.5615, 0.6776], ["O", 0.8156, 0.5394, 0.5831], ["O", 0.6629, 0.0207, 0.807], ["O", 0.8381, 0.3366, 0.5575], ["Dy", 0.0261, 0.5009, 0.6215], ["Al", 0.166, 0.8764, 0.9062], ["O", 0.6224, 0.726, 0.5631], ["O", 0.3367, 0.5357, 0.6779], ["Dy", 0.5066, 0.1045, 0.5988], ["O", 0.3686, 0.5748, 0.8695], ["O", 0.1841, 0.5591, 0.5899], ["O", 0.6156, 0.1456, 0.7405], ["Dy", 0.3134, 0.9231, 0.8103], ["O", 0.4708, 0.8693, 0.8458], ["Al", 0.1633, 0.7414, 0.7746], ["O", 0.2026, 0.355, 0.8279], ["O", 0.3707, 0.0948, 0.8719], ["Dy", 0.8067, 0.1582, 0.8128], ["O", 0.4941, 0.6917, 0.7736], ["O", 0.4452, 0.6086, 0.6021], ["O", 0.2144, 0.7225, 0.7249], ["Dy", 0.2836, 0.8893, 0.611], ["O", 0.3792, 0.3653, 0.4695], ["Dy", 0.5126, 0.2223, 0.874], ["O", 0.8426, 0.8482, 0.884], ["O", 0.1483, 0.2143, 0.5533], ["Al", 0.0266, 0.8376, 0.5956], ["Al", 0.8965, 0.8421, 0.7448], ["Dy", 0.9904, 0.2764, 0.5229], ["Dy", 0.2593, 0.2565, 0.6049], ["O", 0.0912, 0.6052, 0.7784], ["O", 0.6961, 0.0505, 0.5769], ["O", 0.6848, 0.7592, 0.8254], ["O", 0.7123, 0.5242, 0.9553], ["Dy", 0.0743, 0.7435, 0.6792], ["O", 0.6004, 0.0308, 0.6636], ["Al", 0.5683, 0.5069, 0.9311], ["Dy", 0.3771, 0.7609, 0.6929], ["Dy", 0.0503, 0.3382, 0.8643], ["O", 0.936, 0.584, 0.9393], ["O", 0.125, 0.8837, 0.781], ["Al", 0.7937, 0.9798, 0.608], ["Al", 0.3074, 0.5698, 0.6239], ["O", 0.0225, 0.489, 0.5091], ["O", 0.7487, 0.3382, 0.7825], ["O", 0.689, 0.2669, 0.8598], ["O", 0.629, 0.5611, 0.8852], ["Dy", 0.511, 0.6802, 0.8457], ["O", 0.0265, 0.9641, 0.9196], ["O", 0.3529, 0.8672, 0.4714], ["O", 0.8915, 0.3794, 0.6423], ["O", 0.4666, 0.6067, 0.952], ["O", 0.1063, 0.5241, 0.8783], ["O", 0.4873, 0.2086, 0.807], ["Al", 0.0044, 0.6247, 0.8932], ["O", 0.7919, 0.0057, 0.9453], ["Dy", 0.2795, 0.6346, 0.921], ["O", 0.137, 0.1726, 0.4724], ["O", 0.8357, 0.5795, 0.7925], ["O", 0.9011, 0.8145, 0.7983], ["Dy", 0.201, 0.5106, 0.7223], ["Al", 0.2318, 0.082, 0.8838], ["O", 0.1668, 0.3302, 0.73], ["Dy", 0.4428, 0.9347, 0.9105], ["O", 0.3225, 0.0593, 0.5841], ["O", 0.7322, 0.8539, 0.6284], ["Dy", 0.2866, 0.274, 0.7758], ["O", 0.9449, 0.1968, 0.9406], ["O", 0.1177, 0.1264, 0.9844], ["O", 0.941, 0.3054, 0.8138], ["O", 0.1258, 0.1794, 0.8924], ["O", 0.4, 0.0973, 0.4968], ["O", 0.2404, 0.6822, 0.4911], ["O", 0.8989, 0.1305, 0.5008], ["O", 0.8817, 0.2118, 0.7324], ["Dy", 0.4365, 0.0816, 0.7], ["O", 0.1615, 0.6193, 0.9751], ["Dy", 0.7588, 0.078, 0.7061], ["Al", 0.9483, 0.5816, 0.7574], ["Al", 0.4892, 0.742, 0.5865], ["O", 0.6635, 0.1729, 0.9745], ["O", 0.729, 0.6665, 0.4933], ["Al", 0.6098, 0.7435, 0.5105], ["O", 0.5875, 0.0715, 0.8979], ["O", 0.4795, 0.2559, 0.5627], ["O", 0.1243, 0.3427, 0.6354], ["O", 0.4185, 0.1969, 0.6465], ["O", 0.3817, 0.7987, 0.5557], ["O", 0.6499, 0.1586, 0.4769], ["Al", 0.0049, 0.0075, 0.6669], ["Dy", 0.6809, 0.934, 0.8659], ["O", 0.409, 0.9042, 0.9761], ["O", 0.868, 0.0439, 0.6484], ["O", 0.855, 0.8991, 0.4832], ["O", 0.083, 0.9143, 0.6366], ["Dy", 0.5005, 0.2516, 0.499], ["O", 0.9881, 0.9201, 0.711], ["Dy", 0.7812, 0.481, 0.517], ["O", 0.5382, 0.4717, 0.7235], ["O", 0.9557, 0.0559, 0.795], ["Al", 0.8544, 0.4588, 0.94], ["O", 0.8611, 0.3909, 0.8942], ["O", 0.3601, 0.4139, 0.6134], ["Dy", 0.2274, 0.0667, 0.523], ["O", 0.8728, 0.6354, 0.8664], ["O", 0.9528, 0.7341, 0.5361], ["Dy", 0.0198, 0.2989, 0.6875], ["O", 0.4638, 0.9767, 0.7642], ["O", 0.4882, 0.8505, 0.6227], ["Dy", 0.7528, 0.6978, 0.9167], ["Al", 0.9604, 0.8757, 0.5201], ["Al", 0.0639, 0.1079, 0.9355], ["O", 0.5241, 0.3604, 0.9336], ["O", 0.27, 0.7332, 0.8108], ["Dy", 0.7401, 0.4471, 0.8399], ["Al", 0.7894, 0.3968, 0.605], ["Al", 0.8886, 0.3358, 0.7644], ["O", 0.9373, 0.7062, 0.7269], ["O", 0.2489, 0.0932, 0.7787], ["O", 0.6075, 0.8914, 0.4989], ["O", 0.3342, 0.9368, 0.6787], ["O", 0.9725, 0.7156, 0.62], ["O", 0.5634, 0.4825, 0.8061], ["Dy", 0.8065, 0.719, 0.5838], ["O", 0.8629, 0.3717, 0.4701], ["O", 0.7662, 0.9116, 0.7352], ["Dy", 0.5147, 0.4413, 0.5764], ["O", 0.9528, 0.4431, 0.7373], ["O", 0.3003, 0.805, 0.9087], ["O", 0.8738, 0.3848, 0.985], ["Al", 0.8909, 0.9076, 0.93], ["O", 0.592, 0.4381, 0.5115], ["Al", 0.3643, 0.7551, 0.5065], ["Dy", 0.5762, 0.3287, 0.7632], ["Al", 0.6032, 0.8795, 0.6557], ["Dy", 0.0895, 0.0498, 0.7516], ["Dy", 0.982, 0.9376, 0.8412], ["Dy", 0.4492, 0.3822, 0.6744], ["Dy", 0.6051, 0.841, 0.7648], ["Al", 0.4824, 0.5457, 0.7658], ["O", 0.3396, 0.4911, 0.7711], ["O", 0.9037, 0.916, 0.5735], ["O", 0.175, 0.9587, 0.8589], ["O", 0.838, 0.0672, 0.8666], ["O", 0.6022, 0.8089, 0.9127], ["O", 0.0758, 0.9553, 0.5035], ["Al", 0.8243, 0.7041, 0.8216], ["O", 0.234, 0.005, 0.9309], ["Dy", 0.7712, 0.1787, 0.9163]]}, "structure_after_r2scan": {"lattice_angstrom": [[11.81, 0.0, 0.0], [0.0, 11.81, 0.0], [0.0, 0.0, 33.256]], "sites_fractional": [["In", 0.0037, 0.0475, 0.4564], ["In", 0.2564, 0.2547, 0.438], ["In", 0.988, 0.4766, 0.4477], ["In", 0.2452, 0.7615, 0.4325], ["In", 0.4838, 0.9745, 0.4578], ["In", 0.7548, 0.2486, 0.4385], ["In", 0.4832, 0.5031, 0.4585], ["In", 0.7768, 0.7695, 0.4458], ["P", 0.1231, 0.3805, 0.399], ["P", 0.3856, 0.1169, 0.4009], ["P", 0.1086, 0.8937, 0.4016], ["P", 0.3793, 0.6206, 0.4006], ["P", 0.6172, 0.3869, 0.4044], ["P", 0.8799, 0.121, 0.3981], ["P", 0.6253, 0.8762, 0.4037], ["P", 0.8865, 0.6262, 0.4034], ["In", 0.0008, 0.2505, 0.3545], ["In", 0.2511, 0.002, 0.3563], ["In", 0.0044, 0.7545, 0.3556], ["In", 0.2528, 0.5034, 0.3549], ["In", 0.5018, 0.2523, 0.3571], ["In", 0.7463, 0.9964, 0.3558], ["In", 0.5041, 0.7512, 0.3566], ["In", 0.7498, 0.5023, 0.3578], ["P", 0.125, 0.125, 0.3107], ["P", 0.375, 0.375, 0.3107], ["P", 0.125, 0.625, 0.3107], ["P", 0.375, 0.875, 0.3107], ["P", 0.625, 0.125, 0.3107], ["P", 0.875, 0.375, 0.3107], ["P", 0.625, 0.625, 0.3107], ["P", 0.875, 0.875, 0.3107], ["In", 0.0, 0.0, 0.2663], ["In", 0.25, 0.25, 0.2663], ["In", 0.0, 0.5, 0.2663], ["In", 0.25, 0.75, 0.2663], ["In", 0.5, 0.0, 0.2663], ["In", 0.75, 0.25, 0.2663], ["In", 0.5, 0.5, 0.2663], ["In", 0.75, 0.75, 0.2663], ["P", 0.125, 0.375, 0.2219], ["P", 0.375, 0.125, 0.2219], ["P", 0.125, 0.875, 0.2219], ["P", 0.375, 0.625, 0.2219], ["P", 0.625, 0.375, 0.2219], ["P", 0.875, 0.125, 0.2219], ["P", 0.625, 0.875, 0.2219], ["P", 0.875, 0.625, 0.2219], ["In", 0.0, 0.25, 0.1776], ["In", 0.25, 0.0, 0.1776], ["In", 0.0, 0.75, 0.1776], ["In", 0.25, 0.5, 0.1776], ["In", 0.5, 0.25, 0.1776], ["In", 0.75, 0.0, 0.1776], ["In", 0.5, 0.75, 0.1776], ["In", 0.75, 0.5, 0.1776], ["P", 0.125, 0.125, 0.1332], ["P", 0.375, 0.375, 0.1332], ["P", 0.125, 0.625, 0.1332], ["P", 0.375, 0.875, 0.1332], ["P", 0.625, 0.125, 0.1332], ["P", 0.875, 0.375, 0.1332], ["P", 0.625, 0.625, 0.1332], ["P", 0.875, 0.875, 0.1332], ["In", 0.0073, 0.9901, 0.0855], ["In", 0.2567, 0.2445, 0.0867], ["In", 0.0019, 0.4968, 0.0907], ["In", 0.2464, 0.7585, 0.0863], ["In", 0.498, 0.0005, 0.084], ["In", 0.7497, 0.2475, 0.0902], ["In", 0.4921, 0.5089, 0.0904], ["In", 0.7486, 0.756, 0.0875], ["P", 0.1182, 0.3645, 0.0447], ["P", 0.3837, 0.1361, 0.0352], ["P", 0.1193, 0.8617, 0.035], ["P", 0.3905, 0.6439, 0.0433], ["P", 0.6084, 0.3703, 0.049], ["P", 0.8711, 0.1203, 0.0473], ["P", 0.6215, 0.8674, 0.038], ["P", 0.8838, 0.6277, 0.047], ["In", 0.9827, 0.2418, 0.9991], ["In", 0.2522, 0.9994, 0.9951], ["In", 0.0024, 0.6933, 0.9861], ["In", 0.2325, 0.5246, 0.0205], ["In", 0.5247, 0.2631, 0.9892], ["In", 0.7245, 0.0262, 0.0017], ["In", 0.5045, 0.7602, 0.9802], ["In", 0.7572, 0.4828, 0.0175], ["O", 0.6316, 0.3788, 0.6194], ["O", 0.0756, 0.74, 0.9024], ["O", 0.0678, 0.1114, 0.6871], ["O", 0.8679, 0.7842, 0.962], ["O", 0.1388, 0.8141, 0.5669], ["O", 0.4801, 0.6628, 0.4947], ["Dy", 0.2277, 0.5291, 0.8251], ["Dy", 0.7378, 0.0276, 0.5121], ["Dy", 0.1137, 0.6351, 0.5368], ["O", 0.4136, 0.2539, 0.7233], ["O", 0.2628, 0.7092, 0.6396], ["Al", 0.5375, 0.0762, 0.7839], ["O", 0.5572, 0.8059, 0.701], ["O", 0.0697, 0.5521, 0.678], ["O", 0.7916, 0.5317, 0.5826], ["O", 0.6512, 0.0101, 0.8077], ["O", 0.8309, 0.3316, 0.5579], ["Dy", 0.0205, 0.492, 0.6219], ["Al", 0.1575, 0.8667, 0.905], ["O", 0.6159, 0.72, 0.5626], ["O", 0.3331, 0.5194, 0.6748], ["Dy", 0.5001, 0.0968, 0.5964], ["O", 0.3597, 0.5627, 0.868], ["O", 0.1775, 0.5467, 0.5891], ["O", 0.609, 0.1324, 0.7403], ["Dy", 0.306, 0.9145, 0.8093], ["O", 0.4726, 0.8554, 0.8467], ["Al", 0.1646, 0.73, 0.7722], ["O", 0.1937, 0.3445, 0.8266], ["O", 0.3609, 0.0781, 0.8668], ["Dy", 0.795, 0.1467, 0.8106], ["O", 0.4903, 0.6799, 0.7728], ["O", 0.4381, 0.5949, 0.5988], ["O", 0.215, 0.707, 0.7227], ["Dy", 0.2765, 0.8786, 0.6101], ["O", 0.375, 0.3605, 0.4694], ["Dy", 0.5039, 0.2128, 0.8728], ["O", 0.831, 0.8428, 0.885], ["O", 0.1415, 0.2069, 0.5545], ["Al", 0.0199, 0.8265, 0.5964], ["Al", 0.8913, 0.8324, 0.7454], ["Dy", 0.9842, 0.2729, 0.5238], ["Dy", 0.2502, 0.2459, 0.6065], ["O", 0.0888, 0.5948, 0.7762], ["O", 0.6905, 0.0394, 0.5763], ["O", 0.6791, 0.7483, 0.8262], ["O", 0.7061, 0.5158, 0.9542], ["Dy", 0.069, 0.7339, 0.6796], ["O", 0.5958, 0.0198, 0.6627], ["Al", 0.5632, 0.4981, 0.929], ["Dy", 0.3747, 0.7536, 0.6901], ["Dy", 0.0415, 0.3281, 0.8628], ["O", 0.9285, 0.5753, 0.9381], ["O", 0.1308, 0.8739, 0.7757], ["Al", 0.7872, 0.9695, 0.6076], ["Al", 0.3021, 0.5571, 0.6218], ["O", 0.0147, 0.4811, 0.5102], ["O", 0.7391, 0.3282, 0.7816], ["O", 0.6783, 0.2566, 0.8581], ["O", 0.6231, 0.5532, 0.8834], ["Dy", 0.5019, 0.6643, 0.8425], ["O", 0.0189, 0.9564, 0.9193], ["O", 0.352, 0.8604, 0.4703], ["O", 0.8842, 0.3741, 0.6417], ["O", 0.461, 0.5976, 0.9487], ["O", 0.0953, 0.5129, 0.8758], ["O", 0.4781, 0.1995, 0.8057], ["Al", 0.9988, 0.6154, 0.8925], ["O", 0.7895, 0.0041, 0.9454], ["Dy", 0.2819, 0.6261, 0.9213], ["O", 0.1344, 0.169, 0.4729], ["O", 0.8319, 0.5693, 0.7919], ["O", 0.898, 0.8047, 0.7989], ["Dy", 0.2006, 0.499, 0.7202], ["Al", 0.2216, 0.0705, 0.8797], ["O", 0.1587, 0.3196, 0.73], ["Dy", 0.428, 0.9318, 0.9091], ["O", 0.3166, 0.0506, 0.5836], ["O", 0.7261, 0.8431, 0.6277], ["Dy", 0.2807, 0.264, 0.7748], ["O", 0.9422, 0.194, 0.9385], ["O", 0.1165, 0.1223, 0.9819], ["O", 0.9301, 0.2949, 0.8133], ["O", 0.1176, 0.1687, 0.8894], ["O", 0.3969, 0.0897, 0.4975], ["O", 0.2345, 0.6782, 0.4909], ["O", 0.8945, 0.1271, 0.5009], ["O", 0.8709, 0.2012, 0.7323], ["Dy", 0.4355, 0.0723, 0.6983], ["O", 0.1586, 0.6106, 0.9737], ["Dy", 0.7537, 0.0637, 0.706], ["Al", 0.9445, 0.5708, 0.7564], ["Al", 0.4826, 0.7301, 0.5858], ["O", 0.6636, 0.1732, 0.9733], ["O", 0.7238, 0.6597, 0.493], ["Al", 0.6046, 0.7367, 0.5101], ["O", 0.5757, 0.0633, 0.8976], ["O", 0.4835, 0.2462, 0.5606], ["O", 0.1185, 0.3361, 0.637], ["O", 0.4155, 0.1865, 0.6448], ["O", 0.3769, 0.7926, 0.5555], ["O", 0.6458, 0.1478, 0.4753], ["Al", 0.9975, 0.9974, 0.667], ["Dy", 0.6679, 0.9244, 0.8666], ["O", 0.4019, 0.9035, 0.9742], ["O", 0.861, 0.0329, 0.6481], ["O", 0.8534, 0.8941, 0.4834], ["O", 0.0767, 0.903, 0.6372], ["Dy", 0.4979, 0.2439, 0.4968], ["O", 0.9793, 0.9112, 0.7109], ["Dy", 0.7744, 0.4745, 0.5165], ["O", 0.5321, 0.4611, 0.7222], ["O", 0.9452, 0.0432, 0.7939], ["Al", 0.8473, 0.4496, 0.9392], ["O", 0.849, 0.3801, 0.8935], ["O", 0.3551, 0.3998, 0.6103], ["Dy", 0.2222, 0.0632, 0.523], ["O", 0.868, 0.6302, 0.866], ["O", 0.9461, 0.7244, 0.535], ["Dy", 0.0111, 0.2905, 0.6881], ["O", 0.4544, 0.9659, 0.764], ["O", 0.4807, 0.829, 0.625], ["Dy", 0.7513, 0.6877, 0.9168], ["Al", 0.9581, 0.8673, 0.5204], ["Al", 0.0585, 0.1012, 0.9338], ["O", 0.5184, 0.3516, 0.9316], ["O", 0.2679, 0.7227, 0.8095], ["Dy", 0.7316, 0.4355, 0.839], ["Al", 0.7784, 0.3897, 0.6054], ["Al", 0.8786, 0.326, 0.7639], ["O", 0.9328, 0.6973, 0.7269], ["O", 0.2401, 0.0857, 0.7803], ["O", 0.6059, 0.884, 0.4982], ["O", 0.3292, 0.9284, 0.6768], ["O", 0.9667, 0.7023, 0.6194], ["O", 0.556, 0.4716, 0.805], ["Dy", 0.7995, 0.7109, 0.5826], ["O", 0.8589, 0.3642, 0.4705], ["O", 0.76, 0.9004, 0.7366], ["Dy", 0.512, 0.4296, 0.575], ["O", 0.9435, 0.4319, 0.7366], ["O", 0.2925, 0.7963, 0.9065], ["O", 0.8698, 0.3795, 0.9846], ["Al", 0.883, 0.9011, 0.9308], ["O", 0.5885, 0.4297, 0.5107], ["Al", 0.3596, 0.7496, 0.506], ["Dy", 0.5675, 0.3179, 0.762], ["Al", 0.5981, 0.8683, 0.6555], ["Dy", 0.083, 0.0405, 0.7516], ["Dy", 0.9665, 0.9322, 0.8431], ["Dy", 0.4517, 0.3713, 0.6712], ["Dy", 0.5978, 0.8326, 0.7656], ["Al", 0.4764, 0.5345, 0.7643], ["O", 0.3343, 0.4798, 0.7702], ["O", 0.8986, 0.9056, 0.5737], ["O", 0.1616, 0.9457, 0.8568], ["O", 0.8275, 0.059, 0.8653], ["O", 0.5948, 0.8012, 0.9229], ["O", 0.0721, 0.9504, 0.5044], ["Al", 0.8185, 0.6938, 0.8209], ["O", 0.2289, 0.9971, 0.9277], ["Dy", 0.7669, 0.1751, 0.9149]]}, "definitions": "The barrier for holes is the channel's valence edge less the insulator's, and that for electrons is the insulator's conduction edge less the channel's. By our own rule, the glass's valence edge passes over one filled level for every 20 anions, which in oxides usually puts it 0.2 to 0.7 eV under the highest, and with nitrogen can put it further. Its conduction edge passes over up to as many empty levels that are spread over fewer than ten atoms.", "run_times": ["r²SCAN and HSE06 on the channel's crystal in our DFT code (8 atoms): 28 s on 16 vCPUs (AMD EPYC).", "melt, quench and vibrations of the glass with PET-MAD, 6 runs (105 atoms): 849 to 992 s each on 4 vCPUs (Intel Xeon).", "r²SCAN relaxation of the glass in our DFT code, 6 runs (105 atoms): 105 to 225 s each on 16 vCPUs (AMD EPYC).", "levels of the glass in our DFT code, once with HSE06 and twice with dielectric-dependent PBE0, 6 runs (105 atoms): 198 to 584 s each on 16 vCPUs (AMD EPYC, Intel Xeon).", "melt and quench of the insulator on the channel with PET-MAD, 10 runs (250 atoms): 512 to 3,224 s each on 16 vCPUs (AMD EPYC, Intel Xeon).", "r²SCAN relaxation of the stack in our DFT code, 10 runs (250 atoms): 255 to 796 s each on 16 vCPUs (AMD EPYC, Intel Xeon)."]}